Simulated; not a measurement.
{"formula": "Cd4BeSe5", "space_group": "I-4", "property": "infrared spectrum", "method": {"name": "r²SCAN+rVV10, from the harmonic vibrations at Γ and the Born charges, with the response to a field in r²SCAN", "program": "dft", "known_error": "In our tests of r²SCAN on 200 measured infrared and Raman lines of 41 crystals, half of the frequencies were within 1.6% and nine in ten within 7%, soft ones worst, but no intensity was compared with a measurement."}, "notes": ["By symmetry, the optical modes are 6A, seen in Raman spectra alone; and 7B + 7E, seen in both Raman and infrared spectra.", "Only a few kinds of bond are examined in naming a mode's motion, so it may also stretch others.", "The lines are at their harmonic, transverse frequencies. Stability away from Γ wasn't calculated. Intensities are areas, averaged over directions and for a mole of the formula as it's written. A relative one has the largest as 100, and is null where symmetry forbids the line. Brackets give the direction of the field that is absorbed. Only the main shares of the kinetic energy are given.", "The remaining notes are on the crystal's structure and ground state.", "The gap in r²SCAN+rVV10 is typically 20 to 30% too narrow, by our tests."], "values": {"infrared_active_lines": 14, "strongest_line_cm-1": 446, "its_intensity_km_per_mol": 872, "total_intensity_km_per_mol": 2417, "highest_polar_longitudinal_frequency_cm-1": 462, "lines": [{"frequency_cm-1": 51, "symmetry": "A", "relative_intensity": null, "raman_active": true, "kinetic_energy": "Cd 72%, Se 28%"}, {"frequency_cm-1": 52, "symmetry": "B (∥ c)", "relative_intensity": 0, "raman_active": true, "kinetic_energy": "Cd 74%, Se 26%"}, {"frequency_cm-1": 55, "symmetry": "E (⊥ c)", "relative_intensity": 0, "raman_active": true, "kinetic_energy": "Cd 72%, Se 28%"}, {"frequency_cm-1": 59, "symmetry": "A", "relative_intensity": null, "raman_active": true, "kinetic_energy": "Cd 74%, Se 26%"}, {"frequency_cm-1": 77, "symmetry": "E (⊥ c)", "relative_intensity": 2, "raman_active": true, "kinetic_energy": "Cd 69%, Se 29%"}, {"frequency_cm-1": 85, "symmetry": "B (∥ c)", "relative_intensity": 1, "raman_active": true, "kinetic_energy": "Cd 68%, Se 30%"}, {"frequency_cm-1": 126, "symmetry": "A", "relative_intensity": null, "raman_active": true, "kinetic_energy": "Cd 93%"}, {"frequency_cm-1": 148, "symmetry": "E (⊥ c)", "relative_intensity": 35, "raman_active": true, "kinetic_energy": "Se 67%, Cd 32%", "motion": "stretches Cd–Se"}, {"frequency_cm-1": 157, "symmetry": "B (∥ c)", "relative_intensity": 25, "raman_active": true, "kinetic_energy": "Se 53%, Cd 45%", "motion": "stretches Cd–Se"}, {"frequency_cm-1": 171, "symmetry": "B (∥ c)", "relative_intensity": 0, "raman_active": true, "kinetic_energy": "Se 85%", "motion": "stretches Cd–Se"}, {"frequency_cm-1": 173, "symmetry": "E (⊥ c)", "relative_intensity": 24, "raman_active": true, "kinetic_energy": "Se 78%, Cd 22%", "motion": "turns BeSe₄ groups"}, {"frequency_cm-1": 176, "symmetry": "A", "relative_intensity": null, "raman_active": true, "kinetic_energy": "Se 69%, Cd 31%", "motion": "turns BeSe₄ groups"}, {"frequency_cm-1": 183, "symmetry": "E (⊥ c)", "relative_intensity": 24, "raman_active": true, "kinetic_energy": "Se 71%, Cd 29%", "motion": "stretches Cd–Se"}, {"frequency_cm-1": 183, "symmetry": "B (∥ c)", "relative_intensity": 16, "raman_active": true, "kinetic_energy": "Se 80%, Cd 19%", "motion": "bends BeSe₄ groups"}, {"frequency_cm-1": 194, "symmetry": "B (∥ c)", "relative_intensity": 0, "raman_active": true, "kinetic_energy": "Se 73%, Cd 27%", "motion": "stretches Cd–Se"}, {"frequency_cm-1": 195, "symmetry": "A", "relative_intensity": null, "raman_active": true, "kinetic_energy": "Se 93%", "motion": "stretches Be–Se symmetrically"}, {"frequency_cm-1": 200, "symmetry": "E (⊥ c)", "relative_intensity": 0, "raman_active": true, "kinetic_energy": "Se 76%, Cd 24%", "motion": "stretches Cd–Se"}, {"frequency_cm-1": 201, "symmetry": "A", "relative_intensity": null, "raman_active": true, "kinetic_energy": "Se 77%, Cd 23%", "motion": "bends BeSe₄ groups"}, {"frequency_cm-1": 440, "symmetry": "B (∥ c)", "relative_intensity": 49, "raman_active": true, "kinetic_energy": "Be 95%", "motion": "stretches Be–Se antisymmetrically"}, {"frequency_cm-1": 446, "symmetry": "E (⊥ c)", "relative_intensity": 100, "raman_active": true, "kinetic_energy": "Be 95%", "motion": "stretches Be–Se antisymmetrically"}]}, "structure": {"cell": {"a": 9.291, "c": 5.929}, "sites": [["Cd", "8g", 0.1036, 0.2903, 0.4995], ["Be", "2a", 0, 0, 0], ["Se", "2c", 0, 0.5, 0.25], ["Se", "8g", 0.085, 0.8198, 0.7844]], "relaxed_in": "r²SCAN+rVV10", "starting_structure": "a calculated one, made by putting other elements into a structure from the Materials Project or the Crystallography Open Database and relaxing it with the learned potential PET-OMat"}, "ground_state": {"method": "r²SCAN+rVV10", "program": "dft", "energy_above_hull_meV_per_atom": 15, "magnetic_order": "none"}, "notes_on_the_results": {"notes": ["The Born charges, as means over directions and each element's atoms, are 2.22 for Cd, 1.80 for Be and −2.13 for Se."]}, "run_times": {"this_property": ["r²SCAN+rVV10 finite-difference Γ-point phonons with their ground state (10 atoms, 96 k-points): 97 s on 16 vCPUs (AMD EPYC).", "r²SCAN DFPT permittivity and Born charges with their ground state (10 atoms, 96 k-points, 8×8×8 k-mesh for the density and further k-points of its own for the field's response): 92 s on 16 vCPUs (AMD EPYC).", "Together these used 50 vCPU-minutes."]}}